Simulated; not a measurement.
{"formula": "Sn5As4Se", "space_group": "C2/m", "property": "electric field gradients and quadrupole couplings", "method": {"name": "r²SCAN", "program": "dft", "known_error": "In our tests on 74 crystals, 83 quadrupole couplings of various elements lay typically 10% from the measured ones, and within 25% four times in five, though small ones can be far off."}, "notes": ["Spin–orbit coupling is left out, which can move the gradients at and beside Sn. In our tests it moved some heavy elements' by next to nothing, and Bi's in Bi₂Se₃ by over half."], "caution": "Some of these results are doubtful; see the notes after them.", "structure": {"cell": {"a": 13.6, "b": 4.099, "c": 10.017, "beta": 119.51}, "sites": [["Sn", "2a", 0, 0, 0], ["Sn", "4i", 0.2029, 0, 0.8085], ["Sn", "4i", 0.3938, 0, 0.6034], ["As", "4i", 0.2035, 0, 0.2987], ["As", "4i", 0.403, 0, 0.1044], ["Se", "2c", 0, 0, 0.5]], "relaxed_in": "r²SCAN", "starting_structure": "a calculated one from the Alexandria database"}, "values": {"sites": null}, "ground_state": {"method": "r²SCAN", "program": "dft", "energy_above_hull_meV_per_atom": 50, "magnetic_order": "none"}, "notes_on_the_results": {"notes": ["The gradients are for atoms at rest. Vzz is the tensor's principal value of largest size, in 10²¹ V/m², and η its asymmetry. C_Q is the size of eQVzz/h, for ⁷⁵As, which has spin 3/2 and Q = +311 mb (Stone, IAEA, INDC(NDS)-0833, 2021). A site's number counts its element's sites in the structure's order. None is given as a value, since a gradient at As didn't settle.", "At As1, Vzz = +1.43 towards a neighbouring Sn and η = 0.02, so ⁷⁵As has C_Q = 10.7 MHz and its NQR line at 5.37 MHz. A coarser mesh of k-points changes it by 22%.", "The gradient at As2 didn't settle, since its Vzz of about −0.58 changes by 0.42 on a coarser mesh of k-points.", "By Löwdin's projections, As1's p orbital along the axis of Vzz holds 1.20 electrons, and the two across it 1.21 each on average. These counts move charge from anions to cations, so they compare only between sites with like neighbours, and to about 0.03 electron. In our tests an imbalance of under 0.2 electron followed the gradient poorly.", "Vzz at other sites: Sn1 −0.65, Sn2 +5.42, Sn3 −5.45, Se −1.24 (with η = 0.99, so of unsure sign). Vzz at Se is unsure, since it changes much with the k-points.", "At another element's site that isn't called unsure, a coarser mesh of k-points may change the gradient by up to a quarter, or by 0.04 × 10²¹ V/m² where it is small."]}, "run_times": {"this_property": ["r²SCAN single point with electric field gradients, 2 runs (10 atoms): 19 s (800 k-points) and 41 s (1,701 k-points) on 16 vCPUs (AMD EPYC).", "r²SCAN single point (10 atoms, 400 k-points): 16 s on 16 vCPUs (AMD EPYC).", "Together these used 20 vCPU-minutes."]}}